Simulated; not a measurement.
{"formula": "AgCr3O8", "space_group": "C2/m", "property": "infrared spectrum", "method": {"name": "r²SCAN+U (U = 1 eV on Cr), from the harmonic vibrations at Γ and the Born charges, with those charges from Berry phases, and with the electronic permittivity in HSE06", "program": "dft", "known_error": "In our tests of r²SCAN on 200 measured infrared and Raman lines of 41 crystals, half of the frequencies were within 1.6% and nine in ten within 7%, soft ones worst, but no intensity was compared with a measurement; none of those tests was on a magnet."}, "notes": ["In our tests HSE06's electronic permittivity was 5% below the measured one in MnO, and 7 to 25% below PBEsol+U's in four oxides.", "By symmetry, the optical modes are 9Ag + 6Bg, seen in Raman spectra alone; and 7Au + 11Bu, seen in infrared spectra alone.", "Only a few kinds of bond are examined in naming a mode's motion, so it may also stretch others.", "The magnetic order has less symmetry than the atoms, and the modes are averaged over its domains, so any splitting that it causes is left out.", "The lines are at their harmonic, transverse frequencies. Stability away from Γ wasn't calculated. Intensities are areas, averaged over directions and for a mole of the formula as it's written. A relative one has the largest as 100, and is null where symmetry forbids the line. Brackets give the direction of the field that is absorbed. Only the main shares of the kinetic energy are given.", "The remaining notes are on the crystal's structure and ground state.", "In our tests on oxides, the gap in r²SCAN with a U missed measured ones by 0.5 eV on average, and was about as often too wide as too narrow.", "r²SCAN+U can choose the wrong magnetic order, or give one to a crystal that really has none."], "values": {"infrared_active_lines": 18, "strongest_line_cm-1": 789, "its_intensity_km_per_mol": 4032, "total_intensity_km_per_mol": 10602, "highest_polar_longitudinal_frequency_cm-1": 1007, "lines": [{"frequency_cm-1": 71, "symmetry": "Au (∥ b)", "relative_intensity": 0, "raman_active": false, "kinetic_energy": "Ag 72%, Cr 15%"}, {"frequency_cm-1": 105, "symmetry": "Bg", "relative_intensity": null, "raman_active": true, "kinetic_energy": "O 91%"}, {"frequency_cm-1": 111, "symmetry": "Bu (⊥ b)", "relative_intensity": 0, "raman_active": false, "kinetic_energy": "Ag 56%, O 25%, Cr 19%"}, {"frequency_cm-1": 120, "symmetry": "Bu (⊥ b)", "relative_intensity": 0, "raman_active": false, "kinetic_energy": "Ag 69%, O 16%"}, {"frequency_cm-1": 129, "symmetry": "Ag", "relative_intensity": null, "raman_active": true, "kinetic_energy": "O 62%, Cr 38%"}, {"frequency_cm-1": 152, "symmetry": "Bg", "relative_intensity": null, "raman_active": true, "kinetic_energy": "O 72%, Cr 28%"}, {"frequency_cm-1": 162, "symmetry": "Au (∥ b)", "relative_intensity": 0, "raman_active": false, "kinetic_energy": "O 97%"}, {"frequency_cm-1": 179, "symmetry": "Ag", "relative_intensity": null, "raman_active": true, "kinetic_energy": "O 57%, Cr 43%"}, {"frequency_cm-1": 220, "symmetry": "Bu (⊥ b)", "relative_intensity": 0, "raman_active": false, "kinetic_energy": "O 61%, Cr 23%, Ag 16%"}, {"frequency_cm-1": 231, "symmetry": "Au (∥ b)", "relative_intensity": 0, "raman_active": false, "kinetic_energy": "O 97%"}, {"frequency_cm-1": 239, "symmetry": "Bg", "relative_intensity": null, "raman_active": true, "kinetic_energy": "O 95%"}, {"frequency_cm-1": 280, "symmetry": "Bu (⊥ b)", "relative_intensity": 5, "raman_active": false, "kinetic_energy": "Cr 72%, O 26%"}, {"frequency_cm-1": 293, "symmetry": "Au (∥ b)", "relative_intensity": 13, "raman_active": false, "kinetic_energy": "Cr 59%, O 40%"}, {"frequency_cm-1": 304, "symmetry": "Ag", "relative_intensity": null, "raman_active": true, "kinetic_energy": "O 78%, Cr 22%"}, {"frequency_cm-1": 361, "symmetry": "Bu (⊥ b)", "relative_intensity": 0, "raman_active": false, "kinetic_energy": "O 87%"}, {"frequency_cm-1": 365, "symmetry": "Ag", "relative_intensity": null, "raman_active": true, "kinetic_energy": "O 93%"}, {"frequency_cm-1": 374, "symmetry": "Bu (⊥ b)", "relative_intensity": 3, "raman_active": false, "kinetic_energy": "Cr 56%, O 43%"}, {"frequency_cm-1": 378, "symmetry": "Au (∥ b)", "relative_intensity": 0, "raman_active": false, "kinetic_energy": "O 82%, Cr 18%"}, {"frequency_cm-1": 399, "symmetry": "Bg", "relative_intensity": null, "raman_active": true, "kinetic_energy": "O 95%"}, {"frequency_cm-1": 401, "symmetry": "Ag", "relative_intensity": null, "raman_active": true, "kinetic_energy": "O 86%"}, {"frequency_cm-1": 413, "symmetry": "Bg", "relative_intensity": null, "raman_active": true, "kinetic_energy": "O 80%, Cr 20%"}, {"frequency_cm-1": 419, "symmetry": "Bu (⊥ b)", "relative_intensity": 5, "raman_active": false, "kinetic_energy": "O 72%, Cr 28%"}, {"frequency_cm-1": 432, "symmetry": "Au (∥ b)", "relative_intensity": 11, "raman_active": false, "kinetic_energy": "O 75%, Cr 25%"}, {"frequency_cm-1": 448, "symmetry": "Ag", "relative_intensity": null, "raman_active": true, "kinetic_energy": "O 86%"}, {"frequency_cm-1": 468, "symmetry": "Bu (⊥ b)", "relative_intensity": 10, "raman_active": false, "kinetic_energy": "O 69%, Cr 31%"}, {"frequency_cm-1": 789, "symmetry": "Au (∥ b)", "relative_intensity": 100, "raman_active": false, "kinetic_energy": "O 63%, Cr 37%", "motion": "stretches Cr–O"}, {"frequency_cm-1": 808, "symmetry": "Bg", "relative_intensity": null, "raman_active": true, "kinetic_energy": "O 68%, Cr 32%", "motion": "stretches Cr–O"}, {"frequency_cm-1": 818, "symmetry": "Bu (⊥ b)", "relative_intensity": 52, "raman_active": false, "kinetic_energy": "O 81%, Cr 19%", "motion": "stretches Cr–O"}, {"frequency_cm-1": 847, "symmetry": "Ag", "relative_intensity": null, "raman_active": true, "kinetic_energy": "O 84%, Cr 16%", "motion": "stretches Cr–O"}, {"frequency_cm-1": 893, "symmetry": "Bu (⊥ b)", "relative_intensity": 38, "raman_active": false, "kinetic_energy": "O 81%, Cr 19%", "motion": "stretches Cr–O"}, {"frequency_cm-1": 931, "symmetry": "Ag", "relative_intensity": null, "raman_active": true, "kinetic_energy": "O 86%", "motion": "stretches Cr–O"}, {"frequency_cm-1": 965, "symmetry": "Bu (⊥ b)", "relative_intensity": 22, "raman_active": false, "kinetic_energy": "O 74%, Cr 26%", "motion": "stretches Cr–O"}, {"frequency_cm-1": 985, "symmetry": "Ag", "relative_intensity": null, "raman_active": true, "kinetic_energy": "O 69%, Cr 31%", "motion": "stretches Cr–O"}]}, "structure": {"cell": {"a": 8.457, "b": 5.49, "c": 6.89, "beta": 92.21}, "sites": [["Ag", "2a", 0, 0, 0], ["Cr", "2c", 0, 0, 0.5], ["Cr", "4i", 0.3524, 0, 0.2784], ["O", "4i", 0.2248, 0, 0.4511], ["O", "4i", 0.261, 0, 0.0707], ["O", "8j", 0.0348, 0.2481, 0.7036]], "relaxed_in": "r²SCAN+U (U = 1 eV on Cr)", "starting_structure": "a calculated one from the Materials Project"}, "ground_state": {"method": "r²SCAN+U", "program": "dft", "energy_above_hull_meV_per_atom": 0, "magnetic_order": "antiferromagnetic"}, "notes_on_the_results": {"notes": ["The Born charges, as means over directions and each element's atoms, are 1.10 for Ag, 3.92 for Cr and −1.61 for O. A line's dipole needn't follow from the mean Born charges, since their principal values run from 0.49 to 1.50 for Ag, from 3.09 to 5.04 for Cr and from −4.72 to −0.29 for O."]}, "run_times": {"this_property": ["r²SCAN+U finite-difference Γ-point phonons with their ground state (24 atoms, 72 k-points, spin-polarised): 34 min on 16 vCPUs (Intel Xeon).", "r²SCAN+U single point with Berry-phase polarisation, 37 runs (24 atoms, 200 k-points, spin-polarised): 66 s to 4.1 min each on 16 vCPUs, summing to 98 min.", "HSE06 single point (24 atoms, 36 k-points, spin-polarised): 3.2 min on 16 vCPUs (Intel Xeon).", "HSE06 DFPT permittivity and Born charges with their ground state (24 atoms, 36 k-points, further k-points of its own for the field's response, spin-polarised): 24 min on 32 vCPUs (Intel Xeon).", "Together these used 49 vCPU-hours."]}}